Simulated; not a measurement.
{"material": "ZrNi on diamond(111)", "family": "contacts to diamond", "design": {"semiconductor": "diamond", "face": "(111)", "contact": "ZrNi", "termination": null}, "name": "ZrNi on diamond(111)", "semiconductor": "diamond", "semiconductor_face": "(111)", "contact": "ZrNi", "contact_structure": "relaxed from COD 2310219", "contact_space_group": "Cmcm", "spin": "none, so any magnetic order is left out", "terminating_element": null, "segregated_element": null, "method": "Periodic cells of alternating semiconductor and contact, each with two interfaces and its own orientation of the contact, which takes the strain. The learned potential PET-MAD chose each cell's endings and arrangement. Our DFT code then relaxed all but the semiconductor's middle in r²SCAN (PAW, 480 eV). A barrier joins r²SCAN's Fermi level to the bulk's HSE06 band edges through the electrostatic potential in that middle, with spin–orbit coupling in the valence edge. It and the interface energy are means of the cell's two interfaces. The interface energy is against the bulk semiconductor and the strained contact, whose strain energy is the learned potential's, at the chemical potentials given, which are in the middle of any range that is left free, and against the pure element for any added atoms. That with no reservoir has each cell at the potentials that favour it least, of those that the two crystals allow. A relaxation has settled once its forces are under 0.12 eV/Å and the next step promises under 0.03 eV, or once they are under 0.35 eV/Å and two steps have gained under 0.03 eV.", "check_against_measurements": {"summary": "This method failed its comparison with measurements on such contacts. Against published hole barriers of 38 contacts on bare or terminated diamond, it was 0.62 eV off (root mean square), and 0.31 eV too high on average. The difference between two contacts or terminations was 0.66 eV off, which ties with the 0.67 eV of predicting none. Compounds and interface energies are unchecked. That comparison came before terminated faces were made to keep their order, and a rerun of most of those cases was no better. The calculated gap is 5.30 eV, against a measured 5.47 (as quoted by Baumann and Nemanich, Journal of Applied Physics 83, 2072, 1998). So these values are this method's, and aren't known to be a real contact's.", "properties": {}}, "notes": ["every interface is clean and at 0 K; the search lets the outer 3 to 4 Å of each crystal mix, which for a reactive metal can take up most or all of the contact, as that may be only 11 Å thick", "the search is short and can miss the lowest arrangement, and the barriers have no image lowering or band bending", "the k-mesh is shifted to leave out the zone's centre, so states at a band's very edge aren't sampled; a negative barrier means that the Fermi level lies in the band, and its size is rough", "VASP supplied the band edges' small steps from the k-mesh to the true extrema, and the spin–orbit shift"], "electron_barrier_eV": 3.97, "hole_barrier_eV": 1.33, "hse06_band_gap_eV": 5.3, "interface_energy_J_per_m2": 2.88, "interface_energy_with_no_reservoir_J_per_m2": 3.03, "values_are": "means over the cells", "cells_without_a_result": 0, "barrier_standard_error_eV": 0.1, "barrier_standard_error_is": "from the 0.14 eV by which such a contact's cells usually scatter", "chemical_potentials_against_the_elements_eV": {"C": 0.0, "Zr": -0.46, "Ni": -0.46}, "cells": [{"contact_face": "(010)", "contact_strains_percent": [5.0, -0.9], "area_angstrom2": 54.9, "formula": "C201Ni24Zr24", "electron_barrier_eV": 4.04, "hole_barrier_eV": 1.25, "interface_energy_J_per_m2": 2.81, "k_mesh": [4, 4, 1], "largest_force_eV_per_angstrom": 0.189, "relaxation_settled": true, "thickest_mixed_layer_angstrom": 1.4, "contact_atoms": 48, "contact_atoms_over_3.6_angstrom_from_the_semiconductors": 28, "structure_from_the_learned_potential": {"lattice_angstrom": [[-1.259, 6.541, 0.0], [-7.553, -4.361, 0.0], [0.932, -0.546, 35.273]], "species": ["Zr", "Zr", "Zr", "Zr", "Ni", "Ni", "Ni", "Ni", "Ni", "Ni", "Ni", "Ni", "Zr", "Zr", "Zr", "Zr", "C", "C", "C", "C", "C", "C", "C", "C", "C", "C", "C", "C", "C", "C", "C", "C", "C", "C", "C", "C", "C", "C", "C", "C", "C", "C", "C", "C", "C", "C", "C", "C", "C", "C", "C", "C", "C", "C", "C", "C", "C", "C", "C", "C", "C", "C", "C", "C", "C", "C", "C", "C", "C", "C", "C", "C", "C", "C", "C", "C", "C", "C", "C", "C", "C", "C", "C", "C", "C", "C", "C", "C", "C", "C", "C", "C", "C", "C", "C", "C", "C", "C", "C", "C", "C", "C", "C", "C", "C", "C", "C", "C", "C", "C", "C", "C", "C", "C", "C", "C", "C", "C", "C", "C", "C", "C", "C", "C", "C", "C", "C", "C", "C", "C", "C", "C", "C", "C", "C", "C", "C", "C", "C", "C", "C", "C", "C", "C", "C", "C", "C", "C", "C", "C", "C", "C", "C", "C", "C", "C", "C", "C", "C", "C", "C", "C", "C", "C", "C", "C", "C", "C", "C", "C", "C", "C", "C", "C", "C", "C", "C", "C", "C", "C", "C", "C", "C", "C", "C", "C", "C", "C", "C", "C", "C", "C", "C", "C", "C", "C", "C", "C", "C", "C", "C", "C", "C", "C", "C", "C", "C", "C", "C", "C", "C", "C", "C", "C", "C", "C", "Ni", "Zr", "Zr", "Zr", "Zr", "Ni", "Ni", "Ni", "C", "Ni", "Ni", "Ni", "Ni", "Zr", "Zr", "Zr", "Zr", "Zr", "Zr", "Zr", "Zr", "Ni", "Ni", "Ni", "Ni", "Ni", "Ni", "Ni", "Ni", "Zr", "Zr", "Zr", "Zr"], "cartesian_positions_angstrom": [[-5.677, -2.49, -13.206], [-6.304, 0.78, -13.073], [-2.336, 1.306, -12.9], [-2.753, 4.592, -12.888], [-8.065, -1.202, -12.522], [-4.57, 2.787, -12.512], [-8.777, 2.207, -12.504], [-3.822, -0.7, -12.476], [-5.855, -1.142, -11.108], [-6.763, 2.69, -11.104], [-2.522, 2.941, -10.727], [-1.908, -0.317, -10.502], [-7.748, -2.744, -10.38], [-4.671, 1.059, -10.373], [-7.944, 0.515, -10.364], [-4.875, 4.27, -10.296], [-2.511, 2.903, -8.546], [-7.558, 2.897, -8.517], [-5.028, -1.448, -8.487], [-1.278, 0.7, -8.483], [-6.296, 0.716, -8.477], [-7.551, -1.43, -8.473], [-5.03, 2.871, -8.483], [-2.5, -1.423, -8.462], [-1.275, 5.098, -8.393], [-3.763, 0.727, -8.41], [-5.039, -2.921, -8.035], [-3.765, 3.618, -8.022], [-2.516, 1.456, -8.002], [-7.553, -2.911, -8.01], [-6.283, -0.732, -7.999], [-7.55, 1.459, -7.991], [-1.263, 3.637, -7.989], [-5.037, 1.446, -7.972], [-3.77, -0.713, -7.975], [-2.514, 5.816, -7.967], [-3.77, 3.632, -6.426], [-2.509, 1.463, -6.424], [-7.547, -2.911, -6.426], [-5.035, -2.904, -6.425], [-6.283, -0.73, -6.422], [-1.271, 3.633, -6.411], [-7.544, 1.448, -6.414], [-5.046, 1.453, -6.405], [-1.265, -0.716, -6.409], [-3.773, -0.739, -6.403], [-8.806, 2.175, -5.908], [-7.553, -0.007, -5.918], [-6.298, 2.187, -5.911], [-6.292, -2.179, -5.916], [-3.776, 2.178, -5.919], [-1.255, 2.183, -5.918], [-2.523, 0.012, -5.904], [-2.524, 4.366, -5.911], [-5.03, 4.352, -5.917], [-5.029, -0.006, -5.902], [-0.0, 0.001, -4.363], [-6.296, 2.182, -4.366], [-6.297, -2.181, -4.37], [-5.032, 0.002, -4.36], [-2.519, 0.005, -4.359], [-2.517, 4.36, -4.365], [-1.252, 2.181, -4.371], [-7.556, 0.002, -4.365], [-3.776, 2.186, -4.367], [-5.036, 4.36, -4.364], [-5.04, -1.454, -3.853], [-6.291, 0.729, -3.85], [-2.513, -1.452, -3.85], [-3.779, 0.733, -3.852], [-5.036, 2.905, -3.854], [-1.258, 0.73, -3.845], [-2.513, 2.907, -3.854], [-6.296, -3.634, -3.849], [-7.553, -1.451, -3.85], [-1.261, 5.088, -3.853], [-5.036, -1.454, -2.313], [-6.294, 0.727, -2.313], [-2.518, -1.454, -2.313], [-3.777, 0.727, -2.313], [-5.036, 2.907, -2.313], [-1.259, 0.727, -2.313], [-2.518, 2.907, -2.313], [-6.294, -3.634, -2.313], [-7.553, -1.454, -2.313], [-1.259, 5.088, -2.313], [-3.777, -0.727, -1.799], [-5.036, 1.454, -1.799], [-1.259, -0.727, -1.799], [-2.518, 1.454, -1.799], [-3.777, 3.634, -1.799], [-7.553, -2.907, -1.799], [-1.259, 3.634, -1.799], [-5.036, -2.907, -1.799], [-6.294, -0.727, -1.799], [-7.553, 1.454, -1.799], [-3.777, -0.727, -0.257], [-5.036, 1.454, -0.257], [-1.259, -0.727, -0.257], [-2.518, 1.454, -0.257], [-3.777, 3.634, -0.257], [-7.553, -2.907, -0.257], [-1.259, 3.634, -0.257], [-5.036, -2.907, -0.257], [-6.294, -0.727, -0.257], [-7.553, 1.454, -0.257], [-2.518, 0.0, 0.257], [-3.777, 2.18, 0.257], [-7.553, -4.361, 0.257], [-1.259, 2.18, 0.257], [-2.518, 4.361, 0.257], [-6.294, -2.18, 0.257], [-7.553, 0.0, 0.257], [-3.777, -2.18, 0.257], [-5.036, 0.0, 0.257], [-6.294, 2.18, 0.257], [-2.518, 0.0, 1.799], [-3.777, 2.18, 1.799], [-7.553, -4.361, 1.799], [-1.259, 2.18, 1.799], [-2.518, 4.361, 1.799], [-6.294, -2.18, 1.799], [-7.553, 0.0, 1.799], [-3.777, -2.18, 1.799], [-5.036, 0.0, 1.799], [-6.294, 2.18, 1.799], [-1.259, 0.727, 2.313], [-2.518, 2.907, 2.313], [-6.294, -3.634, 2.313], [-7.553, -1.454, 2.313], [-1.259, 5.088, 2.313], [-5.036, -1.454, 2.313], [-6.294, 0.727, 2.313], [-2.518, -1.454, 2.313], [-3.777, 0.727, 2.313], [-5.036, 2.907, 2.313], [-1.26, 0.726, 3.849], [-2.513, 2.905, 3.85], [-6.296, -3.634, 3.849], [-7.549, -1.448, 3.854], [-1.263, 5.09, 3.852], [-5.035, -1.454, 3.85], [-6.294, 0.73, 3.851], [-2.52, -1.453, 3.852], [-3.779, 0.728, 3.849], [-5.026, 2.91, 3.85], [-7.555, 1.454, 4.361], [-7.553, -2.905, 4.357], [-2.522, 5.816, 4.365], [-3.777, -0.723, 4.364], [-5.035, 1.455, 4.364], [-2.52, 1.45, 4.364], [-1.257, 3.636, 4.364], [-3.768, 3.634, 4.364], [-6.291, 3.63, 4.358], [-6.29, -0.723, 4.365], [-7.549, 1.461, 5.9], [-7.55, -2.901, 5.894], [-1.257, -0.724, 5.905], [-6.293, 3.635, 5.897], [-5.036, 1.461, 5.904], [-3.783, -0.718, 5.906], [-2.519, 1.457, 5.907], [-3.782, 3.635, 5.906], [-6.292, -0.726, 5.906], [-1.254, 3.647, 5.906], [-1.258, 6.549, 6.408], [-6.29, -2.182, 6.417], [-5.04, 0.009, 6.42], [-1.258, 2.186, 6.407], [-6.292, 2.186, 6.419], [-5.039, 4.368, 6.413], [-2.519, 0.001, 6.412], [-3.777, 2.181, 6.424], [-2.522, 4.364, 6.419], [-7.544, 0.012, 6.418], [-8.809, 2.182, 7.949], [-6.292, -2.173, 7.957], [-1.268, 2.186, 7.948], [-3.772, -2.167, 7.958], [-6.29, 2.19, 7.964], [-7.551, 0.006, 7.962], [-5.038, 0.015, 7.968], [-3.777, 2.18, 7.973], [-2.522, 0.006, 7.962], [-2.523, 4.375, 7.964], [-7.557, -1.456, 8.452], [-1.257, 0.73, 8.456], [-5.025, -1.437, 8.456], [-7.555, 2.903, 8.456], [-2.524, 2.918, 8.461], [-1.256, 5.097, 8.466], [-5.033, 2.922, 8.48], [-6.299, 0.741, 8.476], [-2.521, -1.441, 8.481], [-3.778, 0.727, 8.49], [-7.555, -1.452, 10.007], [-7.559, 2.896, 10.014], [-5.034, -1.442, 10.014], [-1.264, 0.72, 10.035], [-2.516, 2.909, 10.04], [-1.249, 5.092, 10.049], [-5.038, 2.912, 10.064], [-2.524, -1.446, 10.063], [-6.302, 0.74, 10.076], [-3.774, 0.731, 10.102], [-1.239, 3.628, 10.455], [-7.538, -2.901, 10.474], [-6.3, -0.75, 10.482], [-5.09, -2.88, 10.49], [-2.51, 1.463, 10.528], [-2.516, 5.797, 10.531], [-3.766, 3.648, 10.545], [-5.038, 1.475, 10.56], [-3.78, -0.732, 10.587], [-7.555, 1.457, 10.597], [-6.427, -2.414, 12.201], [-1.197, 0.731, 12.412], [-5.23, 3.307, 12.433], [-5.559, 0.122, 12.448], [-1.999, 4.015, 12.475], [-7.626, 1.634, 12.786], [-3.133, -0.887, 13.031], [-3.439, 1.73, 13.23], [-7.589, -1.668, 13.509], [-5.01, -1.586, 14.525], [-2.225, 5.771, 14.574], [-5.678, 1.789, 14.616], [-1.54, 2.212, 14.706], [-6.674, -3.348, 15.004], [-7.494, -0.035, 15.083], [-3.829, 3.707, 15.19], [-3.398, 0.364, 15.263], [-1.567, 2.38, 17.332], [-5.711, 1.848, 17.357], [-2.181, 5.683, 17.313], [-5.12, -1.434, 17.341], [-7.421, -0.055, 17.896], [-3.947, 3.792, 17.863], [-6.782, -3.34, 17.89], [-3.344, 0.452, 17.937], [-1.901, 4.034, 19.498], [-5.997, 3.491, 19.434], [-1.295, 0.762, 19.5], [-5.386, 0.212, 19.538], [-7.795, 1.575, 20.067], [-2.953, -1.141, 20.052], [-7.155, -1.7, 20.057], [-3.602, 2.144, 20.033]]}, "structure_relaxed_in_r2scan": {"lattice_angstrom": [[-1.259, 6.541, 0.0], [-7.553, -4.361, 0.0], [0.926, -0.384, 35.208]], "species": ["Zr", "Zr", "Zr", "Zr", "Ni", "Ni", "Ni", "Ni", "Ni", "Ni", "Ni", "Ni", "Zr", "Zr", "Zr", "Zr", "C", "C", "C", "C", "C", "C", "C", "C", "C", "C", "C", "C", "C", "C", "C", "C", "C", "C", "C", "C", "C", "C", "C", "C", "C", "C", "C", "C", "C", "C", "C", "C", "C", "C", "C", "C", "C", "C", "C", "C", "C", "C", "C", "C", "C", "C", "C", "C", "C", "C", "C", "C", "C", "C", "C", "C", "C", "C", "C", "C", "C", "C", "C", "C", "C", "C", "C", "C", "C", "C", "C", "C", "C", "C", "C", "C", "C", "C", "C", "C", "C", "C", "C", "C", "C", "C", "C", "C", "C", "C", "C", "C", "C", "C", "C", "C", "C", "C", "C", "C", "C", "C", "C", "C", "C", "C", "C", "C", "C", "C", "C", "C", "C", "C", "C", "C", "C", "C", "C", "C", "C", "C", "C", "C", "C", "C", "C", "C", "C", "C", "C", "C", "C", "C", "C", "C", "C", "C", "C", "C", "C", "C", "C", "C", "C", "C", "C", "C", "C", "C", "C", "C", "C", "C", "C", "C", "C", "C", "C", "C", "C", "C", "C", "C", "C", "C", "C", "C", "C", "C", "C", "C", "C", "C", "C", "C", "C", "C", "C", "C", "C", "C", "C", "C", "C", "C", "C", "C", "C", "C", "C", "C", "C", "C", "C", "C", "C", "C", "C", "C", "Ni", "Zr", "Zr", "Zr", "Zr", "Ni", "Ni", "Ni", "C", "Ni", "Ni", "Ni", "Ni", "Zr", "Zr", "Zr", "Zr", "Zr", "Zr", "Zr", "Zr", "Ni", "Ni", "Ni", "Ni", "Ni", "Ni", "Ni", "Ni", "Zr", "Zr", "Zr", "Zr"], "cartesian_positions_angstrom": [[-5.661, -2.59, -13.141], [-6.302, 0.69, -13.039], [-2.294, 1.225, -12.892], [-2.729, 4.49, -12.898], [-7.996, -1.309, -12.505], [-4.579, 2.695, -12.498], [-8.74, 2.119, -12.478], [-3.82, -0.804, -12.461], [-5.779, -1.234, -10.971], [-6.77, 2.566, -11.019], [-2.513, 2.883, -10.729], [-1.822, -0.465, -10.52], [-7.724, -2.852, -10.357], [-4.633, 0.996, -10.369], [-7.97, 0.35, -10.336], [-4.814, 4.186, -10.293], [-2.517, 2.914, -8.542], [-7.549, 2.902, -8.5], [-5.03, -1.438, -8.5], [-1.284, 0.707, -8.476], [-6.297, 0.716, -8.487], [-7.551, -1.423, -8.474], [-5.031, 2.877, -8.458], [-2.504, -1.415, -8.466], [-1.288, 5.108, -8.392], [-3.754, 0.726, -8.404], [-5.04, -2.913, -8.031], [-3.764, 3.631, -8.018], [-2.514, 1.465, -8.004], [-7.556, -2.907, -8.007], [-6.287, -0.727, -8.005], [-7.552, 1.466, -7.993], [-1.27, 3.639, -7.996], [-5.038, 1.449, -7.977], [-3.771, -0.716, -7.978], [-2.521, 5.825, -7.956], [-3.778, 3.639, -6.423], [-2.516, 1.467, -6.424], [-7.555, -2.905, -6.421], [-5.034, -2.905, -6.434], [-6.29, -0.729, -6.429], [-1.261, 3.636, -6.417], [-7.547, 1.454, -6.415], [-5.042, 1.452, -6.41], [-1.266, -0.723, -6.404], [-3.779, -0.73, -6.407], [-8.813, 2.18, -5.914], [-7.549, -0.001, -5.918], [-6.294, 2.184, -5.918], [-6.29, -2.178, -5.926], [-3.779, 2.183, -5.919], [-1.261, 2.186, -5.916], [-2.52, 0.007, -5.907], [-2.519, 4.362, -5.91], [-5.037, 4.361, -5.918], [-5.039, -0.001, -5.912], [0.003, 0.002, -4.365], [-6.294, 2.181, -4.368], [-6.292, -2.182, -4.372], [-5.036, -0.0, -4.367], [-2.519, 0.001, -4.365], [-2.52, 4.357, -4.365], [-1.256, 2.181, -4.366], [-7.552, -0.004, -4.369], [-3.779, 2.181, -4.368], [-5.037, 4.361, -4.367], [-5.037, -1.453, -3.855], [-6.295, 0.728, -3.856], [-2.518, -1.455, -3.854], [-3.777, 0.727, -3.855], [-5.037, 2.908, -3.856], [-1.258, 0.727, -3.855], [-2.519, 2.904, -3.856], [-6.292, -3.633, -3.856], [-7.55, -1.457, -3.856], [-1.259, 5.086, -3.858], [-5.036, -1.454, -2.313], [-6.294, 0.727, -2.313], [-2.518, -1.454, -2.313], [-3.777, 0.727, -2.313], [-5.036, 2.907, -2.313], [-1.259, 0.727, -2.313], [-2.518, 2.907, -2.313], [-6.294, -3.634, -2.313], [-7.553, -1.454, -2.313], [-1.259, 5.088, -2.313], [-3.777, -0.727, -1.799], [-5.036, 1.454, -1.799], [-1.259, -0.727, -1.799], [-2.518, 1.454, -1.799], [-3.777, 3.634, -1.799], [-7.553, -2.907, -1.799], [-1.259, 3.634, -1.799], [-5.036, -2.907, -1.799], [-6.294, -0.727, -1.799], [-7.553, 1.454, -1.799], [-3.777, -0.727, -0.257], [-5.036, 1.454, -0.257], [-1.259, -0.727, -0.257], [-2.518, 1.454, -0.257], [-3.777, 3.634, -0.257], [-7.553, -2.907, -0.257], [-1.259, 3.634, -0.257], [-5.036, -2.907, -0.257], [-6.294, -0.727, -0.257], [-7.553, 1.454, -0.257], [-2.518, 0.0, 0.257], [-3.777, 2.18, 0.257], [-7.553, -4.361, 0.257], [-1.259, 2.18, 0.257], [-2.518, 4.361, 0.257], [-6.294, -2.18, 0.257], [-7.553, 0.0, 0.257], [-3.777, -2.18, 0.257], [-5.036, 0.0, 0.257], [-6.294, 2.18, 0.257], [-2.518, 0.0, 1.799], [-3.777, 2.18, 1.799], [-7.553, -4.361, 1.799], [-1.259, 2.18, 1.799], [-2.518, 4.361, 1.799], [-6.294, -2.18, 1.799], [-7.553, 0.0, 1.799], [-3.777, -2.18, 1.799], [-5.036, 0.0, 1.799], [-6.294, 2.18, 1.799], [-1.259, 0.727, 2.313], [-2.518, 2.907, 2.313], [-6.294, -3.634, 2.313], [-7.553, -1.454, 2.313], [-1.259, 5.088, 2.313], [-5.036, -1.454, 2.313], [-6.294, 0.727, 2.313], [-2.518, -1.454, 2.313], [-3.777, 0.727, 2.313], [-5.036, 2.907, 2.313], [-1.257, 0.726, 3.856], [-2.517, 2.907, 3.855], [-6.294, -3.636, 3.854], [-7.555, -1.455, 3.857], [-1.257, 5.087, 3.854], [-5.034, -1.451, 3.855], [-6.294, 0.725, 3.854], [-2.517, -1.455, 3.856], [-3.774, 0.727, 3.853], [-5.036, 2.906, 3.855], [-7.552, 1.453, 4.371], [-7.552, -2.91, 4.371], [-2.517, 5.812, 4.369], [-3.775, -0.726, 4.37], [-5.034, 1.451, 4.368], [-2.517, 1.454, 4.371], [-1.259, 3.635, 4.372], [-3.776, 3.632, 4.368], [-6.294, 3.635, 4.368], [-6.295, -0.729, 4.368], [-7.558, 1.452, 5.914], [-7.553, -2.906, 5.912], [-1.262, -0.726, 5.912], [-6.29, 3.631, 5.911], [-5.033, 1.456, 5.911], [-3.776, -0.726, 5.914], [-2.519, 1.449, 5.916], [-3.773, 3.635, 5.911], [-6.291, -0.726, 5.911], [-1.261, 3.631, 5.916], [-1.265, 6.54, 6.421], [-6.289, -2.182, 6.419], [-5.033, 0.004, 6.424], [-1.262, 2.175, 6.424], [-6.294, 2.175, 6.42], [-5.031, 4.359, 6.422], [-2.519, -0.001, 6.431], [-3.778, 2.181, 6.428], [-2.517, 4.363, 6.429], [-7.553, -0.001, 6.421], [-8.816, 2.182, 7.968], [-6.291, -2.182, 7.957], [-1.261, 2.186, 7.969], [-3.775, -2.172, 7.968], [-6.294, 2.178, 7.973], [-7.553, 0.001, 7.97], [-5.034, 0.005, 7.972], [-3.78, 2.181, 7.981], [-2.518, 0.005, 7.984], [-2.52, 4.368, 7.977], [-7.548, -1.453, 8.454], [-1.258, 0.734, 8.476], [-5.028, -1.444, 8.462], [-7.555, 2.894, 8.464], [-2.526, 2.91, 8.47], [-1.258, 5.093, 8.477], [-5.042, 2.918, 8.483], [-6.293, 0.724, 8.482], [-2.521, -1.445, 8.484], [-3.779, 0.727, 8.494], [-7.549, -1.453, 10.005], [-7.56, 2.89, 10.014], [-5.033, -1.444, 10.012], [-1.259, 0.728, 10.065], [-2.514, 2.902, 10.034], [-1.249, 5.09, 10.059], [-5.036, 2.91, 10.064], [-2.518, -1.443, 10.059], [-6.306, 0.737, 10.081], [-3.773, 0.732, 10.092], [-1.238, 3.606, 10.472], [-7.521, -2.892, 10.486], [-6.293, -0.761, 10.497], [-5.101, -2.877, 10.496], [-2.527, 1.467, 10.529], [-2.521, 5.81, 10.547], [-3.752, 3.652, 10.546], [-5.034, 1.473, 10.551], [-3.777, -0.73, 10.581], [-7.556, 1.454, 10.588], [-6.398, -2.276, 12.191], [-1.174, 0.936, 12.422], [-5.204, 3.436, 12.399], [-5.602, 0.247, 12.472], [-1.91, 4.258, 12.446], [-7.608, 1.772, 12.801], [-3.142, -0.742, 12.844], [-3.406, 1.903, 13.096], [-7.485, -1.499, 13.554], [-4.969, -1.515, 14.451], [-2.246, 5.859, 14.548], [-5.665, 1.986, 14.607], [-1.587, 2.46, 14.647], [-6.708, -3.226, 15.002], [-7.467, 0.123, 15.118], [-3.854, 3.84, 15.173], [-3.377, 0.53, 15.167], [-1.58, 2.471, 17.296], [-5.67, 1.932, 17.338], [-2.188, 5.769, 17.298], [-5.079, -1.348, 17.278], [-7.398, 0.024, 17.86], [-3.94, 3.895, 17.863], [-6.773, -3.256, 17.846], [-3.312, 0.517, 17.883], [-1.881, 4.093, 19.463], [-5.991, 3.587, 19.408], [-1.292, 0.861, 19.488], [-5.355, 0.27, 19.496], [-7.779, 1.644, 20.032], [-2.934, -1.061, 20.045], [-7.123, -1.634, 20.006], [-3.609, 2.218, 20.007]]}}, {"contact_face": "(010)", "contact_strains_percent": [0.0, -6.5], "area_angstrom2": 49.4, "formula": "C180Ni20Zr24", "electron_barrier_eV": 3.9, "hole_barrier_eV": 1.4, "interface_energy_J_per_m2": 2.96, "k_mesh": [4, 4, 1], "largest_force_eV_per_angstrom": 0.225, "relaxation_settled": true, "thickest_mixed_layer_angstrom": 0.0, "contact_atoms": 44, "contact_atoms_over_3.6_angstrom_from_the_semiconductors": 32, "structure_from_the_learned_potential": {"lattice_angstrom": [[7.553, 0.0, 0.0], [-3.777, 6.541, 0.0], [-1.891, -2.907, 35.759]], "species": ["Zr", "Zr", "Zr", "Zr", "Zr", "Zr", "Zr", "Zr", "Ni", "Ni", "C", "C", "C", "C", "C", "C", "C", "C", "C", "C", "C", "C", "C", "C", "C", "C", "C", "C", "C", "C", "C", "C", "C", "C", "C", "C", "C", "C", "C", "C", "C", "C", "C", "C", "C", "C", "C", "C", "C", "C", "C", "C", "C", "C", "C", "C", "C", "C", "C", "C", "C", "C", "C", "C", "C", "C", "C", "C", "C", "C", "C", "C", "C", "C", "C", "C", "C", "C", "C", "C", "C", "C", "C", "C", "C", "C", "C", "C", "C", "C", "C", "C", "C", "C", "C", "C", "C", "C", "C", "C", "C", "C", "C", "C", "C", "C", "C", "C", "C", "C", "C", "C", "C", "C", "C", "C", "C", "C", "C", "C", "C", "C", "C", "C", "C", "C", "C", "C", "C", "C", "C", "C", "C", "C", "C", "C", "C", "C", "C", "C", "C", "C", "C", "C", "C", "C", "C", "C", "C", "C", "C", "C", "C", "C", "C", "C", "C", "C", "C", "C", "C", "C", "C", "C", "C", "C", "C", "C", "C", "C", "C", "C", "C", "C", "C", "C", "C", "C", "C", "C", "C", "C", "C", "C", "C", "C", "C", "C", "C", "C", "Ni", "Ni", "Zr", "Zr", "Zr", "Zr", "Zr", "Zr", "Zr", "Zr", "Ni", "Ni", "Ni", "Ni", "Ni", "Ni", "Ni", "Ni", "Zr", "Zr", "Zr", "Zr", "Zr", "Zr", "Zr", "Zr", "Ni", "Ni", "Ni", "Ni", "Ni", "Ni", "Ni", "Ni"], "cartesian_positions_angstrom": [[5.035, 3.992, -12.855], [1.263, 0.658, -12.847], [5.034, 0.695, -12.828], [1.257, 3.874, -12.648], [-0.477, 5.819, -10.459], [2.999, 5.822, -10.46], [-1.005, 2.403, -10.441], [3.52, 2.405, -10.441], [1.256, 1.205, -10.432], [1.258, 3.672, -9.971], [5.039, 2.889, -8.523], [6.31, 0.74, -8.505], [3.76, 0.737, -8.504], [1.261, 0.73, -8.488], [1.26, 5.102, -8.478], [-1.261, 5.075, -8.471], [3.784, 5.078, -8.473], [0.032, 2.934, -8.424], [2.49, 2.931, -8.422], [2.53, 5.826, -8.019], [-0.009, 5.824, -8.016], [5.035, 1.446, -8.022], [-1.262, 3.638, -8.004], [3.786, 3.64, -8.008], [-2.514, 5.805, -8.011], [0.01, 1.459, -7.986], [2.51, 1.458, -7.985], [1.261, 3.658, -7.923], [-1.259, 3.63, -6.422], [5.034, 1.448, -6.435], [-0.009, 5.827, -6.426], [3.785, 3.638, -6.423], [-2.518, 5.805, -6.426], [2.524, 5.826, -6.427], [0.002, 1.465, -6.414], [2.532, 1.46, -6.414], [1.263, 3.641, -6.39], [-1.264, 2.18, -5.914], [5.041, 4.355, -5.908], [-3.767, 6.553, -5.921], [1.258, 6.541, -5.918], [-1.271, 6.551, -5.918], [3.785, 2.19, -5.912], [2.524, 4.37, -5.905], [-0.001, 4.37, -5.91], [1.268, 2.175, -5.903], [-0.001, -0.004, -4.371], [-1.258, 2.175, -4.37], [5.038, 0.0, -4.373], [5.037, 4.357, -4.362], [3.781, 2.18, -4.369], [2.521, -0.003, -4.372], [1.262, 2.175, -4.364], [-0.006, 4.361, -4.368], [2.528, 4.36, -4.366], [5.04, 2.902, -3.851], [3.779, 5.086, -3.851], [6.294, 0.724, -3.853], [0.001, 2.906, -3.854], [-1.257, 5.087, -3.852], [1.26, 0.721, -3.857], [2.521, 2.906, -3.852], [1.261, 5.085, -3.86], [3.78, 0.726, -3.853], [5.036, 2.907, -2.313], [3.777, 5.088, -2.313], [6.294, 0.727, -2.313], [0.0, 2.907, -2.313], [-1.259, 5.088, -2.313], [1.259, 0.727, -2.313], [2.518, 2.907, -2.313], [1.259, 5.088, -2.313], [3.777, 0.727, -2.313], [-1.259, 3.634, -1.799], [-2.518, 5.814, -1.799], [0.0, 1.454, -1.799], [1.259, 3.634, -1.799], [0.0, 5.814, -1.799], [2.518, 1.454, -1.799], [3.777, 3.634, -1.799], [2.518, 5.814, -1.799], [5.036, 1.454, -1.799], [-1.259, 3.634, -0.257], [-2.518, 5.814, -0.257], [0.0, 1.454, -0.257], [1.259, 3.634, -0.257], [0.0, 5.814, -0.257], [2.518, 1.454, -0.257], [3.777, 3.634, -0.257], [2.518, 5.814, -0.257], [5.036, 1.454, -0.257], [0.0, 4.361, 0.257], [-1.259, 6.541, 0.257], [1.259, 2.18, 0.257], [2.518, 4.361, 0.257], [1.259, 6.541, 0.257], [3.777, 2.18, 0.257], [5.036, 4.361, 0.257], [0.0, 0.0, 0.257], [-1.259, 2.18, 0.257], [0.0, 4.361, 1.799], [-1.259, 6.541, 1.799], [1.259, 2.18, 1.799], [2.518, 4.361, 1.799], [1.259, 6.541, 1.799], [3.777, 2.18, 1.799], [5.036, 4.361, 1.799], [0.0, 0.0, 1.799], [-1.259, 2.18, 1.799], [1.259, 5.088, 2.313], [3.777, 0.727, 2.313], [2.518, 2.907, 2.313], [3.777, 5.088, 2.313], [6.294, 0.727, 2.313], [5.036, 2.907, 2.313], [-1.259, 5.088, 2.313], [1.259, 0.727, 2.313], [0.0, 2.907, 2.313], [1.261, 5.089, 3.854], [3.78, 0.726, 3.852], [2.52, 2.909, 3.854], [3.777, 5.089, 3.854], [6.298, 0.728, 3.854], [5.039, 2.909, 3.851], [-1.252, 5.089, 3.852], [1.262, 0.729, 3.854], [0.005, 2.911, 3.852], [1.263, 3.637, 4.367], [2.523, 1.454, 4.364], [-1.256, 3.636, 4.361], [0.003, 1.456, 4.367], [-2.513, 5.813, 4.36], [2.519, 5.816, 4.366], [5.037, 1.456, 4.359], [0.004, 5.816, 4.364], [3.78, 3.634, 4.364], [1.258, 3.635, 5.906], [5.034, 1.455, 5.896], [-0.001, 1.454, 5.906], [2.521, 1.457, 5.903], [-2.52, 5.811, 5.9], [-1.258, 3.636, 5.898], [-0.004, 5.818, 5.903], [3.773, 3.634, 5.901], [2.52, 5.819, 5.904], [2.517, 4.366, 6.412], [3.78, 2.181, 6.415], [-0.0, 4.362, 6.415], [-2.519, 4.356, 6.413], [1.258, 2.179, 6.416], [0.002, 0.002, 6.416], [2.512, 0.003, 6.419], [-1.26, 2.181, 6.412], [5.035, 0.004, 6.412], [-2.517, 4.362, 7.953], [2.51, 4.364, 7.962], [3.768, 2.178, 7.958], [-1.255, 2.175, 7.957], [0.006, 4.365, 7.962], [1.258, 2.18, 7.964], [3.78, 6.542, 7.964], [-1.263, 6.541, 7.968], [1.258, 6.541, 7.965], [5.033, 2.898, 8.437], [3.777, 5.086, 8.464], [0.003, 2.913, 8.471], [-1.259, 5.086, 8.467], [2.51, 2.913, 8.468], [1.255, 0.727, 8.474], [6.296, 0.721, 8.474], [3.773, 0.724, 8.471], [1.256, 5.096, 8.481], [5.034, 2.896, 9.97], [3.789, 5.087, 10.037], [-1.275, 5.086, 10.037], [1.256, 0.732, 10.051], [2.506, 2.91, 10.051], [0.002, 2.902, 10.056], [1.254, 5.108, 10.064], [6.302, 0.716, 10.066], [3.762, 0.72, 10.062], [-1.287, 3.614, 10.472], [3.799, 3.61, 10.472], [0.01, 1.462, 10.52], [2.503, 1.468, 10.519], [5.032, 1.449, 10.524], [-2.518, 5.822, 10.536], [2.533, 5.802, 10.561], [-0.025, 5.807, 10.557], [1.253, 3.662, 10.569], [5.029, 2.884, 12.018], [-2.525, 5.343, 12.478], [2.769, 4.142, 12.496], [-0.262, 4.14, 12.499], [6.758, 0.731, 12.505], [3.302, 0.728, 12.509], [5.034, 2.676, 14.691], [1.26, 5.857, 14.879], [-2.522, 5.892, 14.894], [1.256, 2.556, 14.905], [6.893, 1.002, 15.441], [3.174, 1.002, 15.436], [-0.616, 4.218, 15.478], [3.129, 4.213, 15.482], [5.033, 1.014, 17.125], [1.254, 0.997, 17.158], [5.032, 4.268, 17.142], [1.255, 4.245, 17.178], [-0.649, 2.632, 17.749], [3.163, 2.63, 17.752], [-0.62, 5.91, 17.755], [3.133, 5.902, 17.764], [5.05, 1.009, 20.056], [1.24, 1.012, 20.053], [5.046, 4.281, 20.042], [1.245, 4.274, 20.05], [-0.634, 2.63, 20.678], [3.147, 2.647, 20.647], [-0.632, 5.941, 20.628], [3.144, 5.918, 20.664], [5.062, 2.641, 22.365], [1.226, 2.642, 22.366], [-2.505, 5.974, 22.326], [1.24, 5.97, 22.33]]}, "structure_relaxed_in_r2scan": {"lattice_angstrom": [[7.553, 0.0, 0.0], [-3.777, 6.541, 0.0], [-1.878, -2.872, 35.878]], "species": ["Zr", "Zr", "Zr", "Zr", "Zr", "Zr", "Zr", "Zr", "Ni", "Ni", "C", "C", "C", "C", "C", "C", "C", "C", "C", "C", "C", "C", "C", "C", "C", "C", "C", "C", "C", "C", "C", "C", "C", "C", "C", "C", "C", "C", "C", "C", "C", "C", "C", "C", "C", "C", "C", "C", "C", "C", "C", "C", "C", "C", "C", "C", "C", "C", "C", "C", "C", "C", "C", "C", "C", "C", "C", "C", "C", "C", "C", "C", "C", "C", "C", "C", "C", "C", "C", "C", "C", "C", "C", "C", "C", "C", "C", "C", "C", "C", "C", "C", "C", "C", "C", "C", "C", "C", "C", "C", "C", "C", "C", "C", "C", "C", "C", "C", "C", "C", "C", "C", "C", "C", "C", "C", "C", "C", "C", "C", "C", "C", "C", "C", "C", "C", "C", "C", "C", "C", "C", "C", "C", "C", "C", "C", "C", "C", "C", "C", "C", "C", "C", "C", "C", "C", "C", "C", "C", "C", "C", "C", "C", "C", "C", "C", "C", "C", "C", "C", "C", "C", "C", "C", "C", "C", "C", "C", "C", "C", "C", "C", "C", "C", "C", "C", "C", "C", "C", "C", "C", "C", "C", "C", "C", "C", "C", "C", "C", "C", "Ni", "Ni", "Zr", "Zr", "Zr", "Zr", "Zr", "Zr", "Zr", "Zr", "Ni", "Ni", "Ni", "Ni", "Ni", "Ni", "Ni", "Ni", "Zr", "Zr", "Zr", "Zr", "Zr", "Zr", "Zr", "Zr", "Ni", "Ni", "Ni", "Ni", "Ni", "Ni", "Ni", "Ni"], "cartesian_positions_angstrom": [[5.002, 3.926, -12.908], [1.25, 0.599, -12.912], [5.028, 0.65, -12.924], [1.275, 3.844, -12.651], [-0.496, 5.843, -10.439], [2.979, 5.857, -10.429], [-1.005, 2.46, -10.455], [3.517, 2.414, -10.412], [1.243, 1.154, -10.466], [1.261, 3.695, -10.035], [5.037, 2.875, -8.516], [6.308, 0.75, -8.503], [3.763, 0.747, -8.5], [1.26, 0.719, -8.499], [1.259, 5.092, -8.478], [-1.272, 5.071, -8.473], [3.79, 5.072, -8.472], [0.032, 2.935, -8.435], [2.483, 2.941, -8.429], [2.526, 5.825, -8.011], [-0.008, 5.822, -8.013], [5.036, 1.441, -8.006], [-1.263, 3.637, -8.011], [3.781, 3.64, -8.01], [-2.518, 5.807, -8.01], [0.016, 1.458, -7.995], [2.503, 1.458, -7.996], [1.257, 3.657, -7.904], [-1.262, 3.632, -6.424], [5.038, 1.454, -6.43], [0.001, 5.822, -6.425], [3.784, 3.63, -6.424], [-2.512, 5.819, -6.426], [2.521, 5.822, -6.424], [0.006, 1.462, -6.42], [2.514, 1.465, -6.42], [1.259, 3.651, -6.383], [-1.259, 2.183, -5.918], [5.037, 4.362, -5.919], [-3.771, 6.547, -5.925], [1.261, 6.549, -5.925], [-1.256, 6.55, -5.922], [3.78, 2.18, -5.918], [2.527, 4.367, -5.91], [-0.005, 4.369, -5.908], [1.26, 2.19, -5.902], [-0.002, 0.001, -4.373], [-1.257, 2.18, -4.369], [5.036, 0.0, -4.371], [5.035, 4.362, -4.366], [3.777, 2.182, -4.369], [2.518, 0.004, -4.37], [1.256, 2.178, -4.363], [-0.004, 4.366, -4.364], [2.518, 4.364, -4.364], [5.037, 2.907, -3.858], [3.775, 5.09, -3.856], [6.294, 0.727, -3.858], [-0.001, 2.909, -3.854], [-1.26, 5.092, -3.855], [1.256, 0.725, -3.854], [2.517, 2.906, -3.855], [1.258, 5.093, -3.854], [3.778, 0.729, -3.858], [5.036, 2.907, -2.313], [3.777, 5.088, -2.313], [6.294, 0.727, -2.313], [0.0, 2.907, -2.313], [-1.259, 5.088, -2.313], [1.259, 0.727, -2.313], [2.518, 2.907, -2.313], [1.259, 5.088, -2.313], [3.777, 0.727, -2.313], [-1.259, 3.634, -1.799], [-2.518, 5.814, -1.799], [0.0, 1.454, -1.799], [1.259, 3.634, -1.799], [0.0, 5.814, -1.799], [2.518, 1.454, -1.799], [3.777, 3.634, -1.799], [2.518, 5.814, -1.799], [5.036, 1.454, -1.799], [-1.259, 3.634, -0.257], [-2.518, 5.814, -0.257], [0.0, 1.454, -0.257], [1.259, 3.634, -0.257], [0.0, 5.814, -0.257], [2.518, 1.454, -0.257], [3.777, 3.634, -0.257], [2.518, 5.814, -0.257], [5.036, 1.454, -0.257], [0.0, 4.361, 0.257], [-1.259, 6.541, 0.257], [1.259, 2.18, 0.257], [2.518, 4.361, 0.257], [1.259, 6.541, 0.257], [3.777, 2.18, 0.257], [5.036, 4.361, 0.257], [0.0, 0.0, 0.257], [-1.259, 2.18, 0.257], [0.0, 4.361, 1.799], [-1.259, 6.541, 1.799], [1.259, 2.18, 1.799], [2.518, 4.361, 1.799], [1.259, 6.541, 1.799], [3.777, 2.18, 1.799], [5.036, 4.361, 1.799], [0.0, 0.0, 1.799], [-1.259, 2.18, 1.799], [1.259, 5.088, 2.313], [3.777, 0.727, 2.313], [2.518, 2.907, 2.313], [3.777, 5.088, 2.313], [6.294, 0.727, 2.313], [5.036, 2.907, 2.313], [-1.259, 5.088, 2.313], [1.259, 0.727, 2.313], [0.0, 2.907, 2.313], [1.264, 5.088, 3.857], [3.78, 0.728, 3.855], [2.521, 2.907, 3.854], [3.78, 5.087, 3.855], [6.296, 0.728, 3.855], [5.038, 2.91, 3.854], [-1.255, 5.088, 3.855], [1.261, 0.727, 3.854], [0.006, 2.911, 3.854], [1.264, 3.635, 4.371], [2.519, 1.453, 4.365], [-1.255, 3.634, 4.367], [0.003, 1.456, 4.363], [-2.514, 5.815, 4.366], [2.523, 5.816, 4.368], [5.038, 1.457, 4.367], [0.004, 5.816, 4.366], [3.778, 3.634, 4.366], [1.264, 3.639, 5.914], [5.042, 1.45, 5.91], [0.007, 1.453, 5.906], [2.522, 1.451, 5.908], [-2.514, 5.812, 5.91], [-1.251, 3.632, 5.91], [0.005, 5.815, 5.911], [3.776, 3.631, 5.908], [2.518, 5.814, 5.912], [2.523, 4.363, 6.427], [3.778, 2.175, 6.419], [0.004, 4.364, 6.426], [-2.515, 4.356, 6.413], [1.265, 2.183, 6.42], [0.002, -0.001, 6.42], [2.522, -0.002, 6.423], [-1.249, 2.175, 6.418], [5.038, 0.001, 6.426], [-2.521, 4.353, 7.953], [2.509, 4.363, 7.974], [3.766, 2.171, 7.964], [-1.256, 2.174, 7.962], [0.001, 4.36, 7.975], [1.256, 2.182, 7.973], [3.777, 6.535, 7.974], [-1.264, 6.534, 7.976], [1.259, 6.539, 7.978], [5.031, 2.892, 8.438], [3.777, 5.079, 8.472], [0.001, 2.91, 8.48], [-1.266, 5.079, 8.474], [2.51, 2.913, 8.48], [1.256, 0.725, 8.48], [6.296, 0.721, 8.481], [3.772, 0.717, 8.481], [1.255, 5.095, 8.486], [5.036, 2.884, 9.959], [3.788, 5.084, 10.048], [-1.275, 5.084, 10.048], [1.257, 0.734, 10.066], [2.512, 2.903, 10.066], [0.003, 2.906, 10.067], [1.256, 5.1, 10.063], [6.304, 0.722, 10.068], [3.764, 0.719, 10.068], [-1.293, 3.608, 10.489], [3.81, 3.602, 10.482], [0.013, 1.473, 10.529], [2.501, 1.471, 10.529], [5.033, 1.449, 10.533], [-2.522, 5.822, 10.552], [2.529, 5.796, 10.554], [-0.015, 5.793, 10.557], [1.256, 3.667, 10.572], [5.032, 2.846, 12.09], [-2.503, 5.375, 12.516], [2.771, 4.123, 12.468], [-0.253, 4.078, 12.511], [6.781, 0.7, 12.494], [3.318, 0.685, 12.485], [5.016, 2.697, 14.706], [1.262, 5.895, 14.976], [-2.513, 5.944, 14.957], [1.289, 2.617, 14.958], [6.898, 1.067, 15.495], [3.19, 1.026, 15.518], [-0.617, 4.249, 15.53], [3.146, 4.268, 15.533], [5.044, 1.01, 17.213], [1.257, 1.041, 17.227], [5.036, 4.326, 17.216], [1.271, 4.266, 17.24], [-0.662, 2.671, 17.772], [3.192, 2.642, 17.793], [-0.625, 5.928, 17.816], [3.148, 5.936, 17.803], [5.075, 1.0, 20.155], [1.22, 1.03, 20.134], [5.041, 4.275, 20.124], [1.26, 4.285, 20.112], [-0.631, 2.661, 20.713], [3.155, 2.628, 20.698], [-0.636, 5.946, 20.686], [3.154, 5.885, 20.708], [5.069, 2.602, 22.431], [1.222, 2.643, 22.408], [-2.511, 5.945, 22.39], [1.254, 5.964, 22.393]]}}], "notes_on_the_results": {"notes": ["the search could add or remove atoms at the chemical potentials given, as if from a reservoir, and the interface energy includes what that gained; had the two crystals been their only source, with pure elements left over, the same cells would give 3.03 J/m², or less if those elements reacted in turn"]}, "run_times": ["structure search with the learned potential PET-MAD, 4 runs (200 to 249 atoms): 874 to 1,662 s each on 16 vCPUs (AMD EPYC, Intel Xeon).", "r²SCAN relaxation in our DFT code, 2 runs (224 to 249 atoms): 425 to 815 s each on 16 vCPUs (AMD EPYC, Intel Xeon).", "r²SCAN single point in our DFT code (249 atoms): 2,364 s on 16 vCPUs (Intel Xeon).", "r²SCAN single point in our DFT code (224 atoms): 193 s on 16 vCPUs (Intel Xeon)."]}